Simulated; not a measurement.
{"formula": "Mg2CdZnO4", "space_group": "I-42m", "property": "orbital make-up of the electronic states", "method": {"name": "r²SCAN, with Löwdin's projections of the states", "program": "our DFT code", "known_error": "In our tests on 61 crystals, our DFT code and VASP agreed within 0.05 eV on a centre and 1 point on a share nine times in ten, but another choice of orbitals often changes a share by 10 to 60% of itself, and typically moves a centre by 0.1 eV, or by 0.3 for an early metal's d and 0.7 for a metal's p."}, "notes": ["Our DFT code projects the states on free atoms' orbitals, made orthogonal by Löwdin's method, and our own script averages over energy, so counts and shares are approximate.", "A shell's centre is the mean energy of the middle 80% of its filled states, over all its element's atoms, and its marks are the means around their 10% and 90% points. Its count includes its share of the bonds, so a formally empty shell has one too.", "What a shell has below the lowest energy that is counted, as in the 2s bands of N, O and F, is left out, so its count can be short.", "In our tests against measurement (in arXiv:1505.05245 and arXiv:2007.11150), r²SCAN put the d states of Zn and Cd 1.6 to 3.2 eV too high.", "Energies are from the valence-band top, and states are counted down to −12 eV, or −17 for Cd 4d and Zn 3d. A shell may have gaps between its marks, so its centre is a mean and needn't be a level. Weight in a distant band can pull a mark far out, and the centre too.", "The shares of the highest filled and the lowest empty state are means over any states that are degenerate with them. Those within 0.3 eV can differ, since a flatter band nearby can outweigh that state.", "The remaining notes are on the crystal's structure and ground state.", "The gap of an oxide of Zn, Cd, In or tetravalent Sn in r²SCAN is often half the real one."], "caution": "Some of these results are doubtful; see the notes after them.", "values": {"filled_shells": {"Cd 4d": {"electrons_per_atom": 9.9, "centre_eV": -6.51, "lower_mark_eV": -6.6, "upper_mark_eV": -4.8}, "Zn 3d": {"electrons_per_atom": 9.9, "centre_eV": -4.06, "lower_mark_eV": -4.6, "upper_mark_eV": -1.4}, "O 2p": {"electrons_per_atom": 5.4, "centre_eV": -1.96, "lower_mark_eV": -4.4, "upper_mark_eV": -0.4}}, "shares_within_0.3_eV_of_the_valence_band_top_percent": {"O 2p": 82, "Zn 3d": 12, "Cd 4d": 4, "the rest": 2}, "shares_within_0.3_eV_of_the_conduction_band_bottom_percent": {"O 2p": 11, "the rest": 89}, "shares_of_the_highest_filled_state_percent": {"O 2p": 83, "Zn 3d": 12, "Cd 4d": 4, "the rest": 2}, "shares_of_the_lowest_empty_state_percent": {"O 2p": 5, "the rest": 95}}, "structure": {"cell": {"a": 4.707, "c": 9.241}, "sites": [["Mg", "4d", 0, 0.5, 0.25], ["Cd", "2a", 0, 0, 0], ["Zn", "2b", 0, 0, 0.5], ["O", "8i", 0.2304, 0.2304, 0.3649]], "relaxed_in": "r²SCAN", "starting_structure": "a calculated one from the Alexandria database"}, "ground_state": {"method": "r²SCAN", "program": "our DFT code", "energy_above_hull_meV_per_atom": 99, "magnetic_order": "none"}, "notes_on_the_results": {"notes": ["The rest of the states lies in shells that aren't named, such as most elements' outer s, or in no orbital, as between the atoms. At the conduction-band bottom it is so large that the named shells are a poor description. Most metals' empty p shells aren't projected on, so their neighbours' counts and shares take in part of that weight."]}, "run_times": {"this_property": ["Our DFT code, r²SCAN single point with density of states (8 atoms, 6×6×6 k-mesh, 13×13×13 k-mesh for the density of states): 10 s on 16 vCPUs (AMD EPYC)."]}}